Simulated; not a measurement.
{"property": "energy of a planar fault", "host": "ZnSe", "host_structure": "zinc-blende", "fault": "coherent twin boundary on (1 1 1)", "condition": "10×10²⁰ free holes per cm³", "series": ["The coherent twin boundary on (1 1 1) in zinc-blende ZnSe, by free carriers"], "definition": "The energy is the excess over the perfect crystal, for each unit of the fault's area. The twin is a rotated one, which keeps the crystal's polarity. The carriers have a uniform background of opposite charge in place of dopants, in the neutral crystal's lattice. The smearing weakens their binding, and a deep level can draw only on the carriers of this short cell.", "method": "r²SCAN, with plane waves and PAW, in a periodic cell of 44 atoms with no vacuum, and two boundaries in its 72 Å. The stacking defines the structure, so none was searched for. The atoms and the cell relaxed along the normal, keeping the threefold symmetry. The plane waves faded out smoothly about a cutoff of 450 eV, with Gaussian smearing of 0.1 eV, and energies are taken to zero width. It was relaxed on 13×13×1 k-points, and its energy is on 25×25×2. The DFT code's search for lower electronic states ran on each final structure, and included magnetic ones. HSE06, PBEsol and LDA repeated it as single points on r²SCAN's structures, at 300, 300 and 300 eV. The structures were scaled by 0.994 for PBEsol and 0.983 for LDA, which brings the pure host to that functional's own volume. HSE06 took the coarser mesh, and its energies add r²SCAN's change from that to the finer one. There is no spin–orbit coupling, and no vibration or temperature. Neighbours are listed out to 2.99 Å, or to 1.22 times the nearest one's distance if that is more.", "known_errors": "Against measured intrinsic, I2 and single Shockley faults in 20 semiconductors, the median error was 10% (6 mJ/m²) in r²SCAN, 11% in HSE06, 18% in PBEsol and 29% in LDA. r²SCAN missed by a factor of 1.7 to 4.6 in ZnO, where it was low, and in GaN, InN, BeO, ZnS and ZnSe, where it was high. Other stackings' energies weren't checked. Cells half as long again moved 14 faults' energies by 1.2 mJ/m² (0.5%) on average, and at most by 9 (2.5%). The effect of strain or of carriers hasn't been checked against measurements.", "fault_energy_mJ_per_m2": {"r2SCAN": 10.0, "HSE06": 6.4, "PBEsol": 10.2, "LDA": 11.9}, "agreement": "The methods agree on the sign. They span 5.5, or 57% of their mean size.", "at_the_fault_r2SCAN": {"energy_for_each_cell_of_the_plane_meV": 8.7, "area_of_that_cell_ang2": 13.9, "on_the_coarser_mesh_mJ_per_m2": 10.4, "expansion_along_the_normal_ang": 0.016, "layers_by_cubic_or_hexagonal_stacking": "ccccchcccccccccchccccc", "nearest_inequivalent_atoms": [{"element": "Se", "height_ang": -5.33, "stacking": "cubic", "neighbours_ang": "4 Zn at 2.454", "bader_charge_e": -0.8}, {"element": "Zn", "height_ang": -4.51, "stacking": "cubic", "neighbours_ang": "4 Se at 2.454", "bader_charge_e": 0.85}, {"element": "Se", "height_ang": -2.05, "stacking": "cubic", "neighbours_ang": "4 Zn at 2.455", "bader_charge_e": -0.8}, {"element": "Zn", "height_ang": -1.23, "stacking": "hexagonal", "neighbours_ang": "4 Se at 2.457", "bader_charge_e": 0.85}, {"element": "Se", "height_ang": 1.23, "stacking": "hexagonal", "neighbours_ang": "4 Zn at 2.456", "bader_charge_e": -0.8}, {"element": "Zn", "height_ang": 2.05, "stacking": "cubic", "neighbours_ang": "4 Se at 2.454", "bader_charge_e": 0.85}, {"element": "Se", "height_ang": 4.5, "stacking": "cubic", "neighbours_ang": "4 Zn at 2.454", "bader_charge_e": -0.8}, {"element": "Zn", "height_ang": 5.32, "stacking": "cubic", "neighbours_ang": "4 Se at 2.454", "bader_charge_e": 0.85}]}, "perfect_crystal_r2SCAN": {"space_group": "F-43m (216)", "unstrained_cell_to_which_the_indices_refer": {"a_ang": 5.667, "b_ang": 5.667, "c_ang": 5.667, "alpha": 90.0, "beta": 90.0, "gamma": 90.0}, "bulk_modulus_at_fixed_shape_and_sites_GPa": 65, "unstrained_gap_eV": 1.88, "atoms": [{"element": "Se", "neighbours_ang": "4 Zn at 2.454", "bader_charge_e": -0.8}, {"element": "Zn", "neighbours_ang": "4 Se at 2.454", "bader_charge_e": 0.85}]}, "structure_r2SCAN": {"space_group": "P6_3mc (186)", "cell_ang": [[4.007, 0.0, 0.0], [2.003, 3.47, 0.0], [0.0, 0.0, 72.007]], "atoms_ang": ["Zn 0.000 0.000 -0.016", "Se 0.000 0.000 2.438", "Zn 4.007 2.313 3.256", "Se 4.007 2.313 5.709", "Zn 2.003 1.157 6.527", "Se 2.003 1.157 8.981", "Zn 0.000 0.000 9.799", "Se 0.000 0.000 12.253", "Zn 4.007 2.313 13.071", "Se 4.007 2.313 15.525", "Zn 2.003 1.157 16.349", "Se 2.003 1.157 18.808", "Zn 4.007 2.313 19.630", "Se 4.007 2.313 22.082", "Zn 0.000 0.000 22.901", "Se 0.000 0.000 25.355", "Zn 2.003 1.157 26.173", "Se 2.003 1.157 28.627", "Zn 4.007 2.313 29.444", "Se 4.007 2.313 31.898", "Zn 0.000 0.000 32.716", "Se 0.000 0.000 35.170", "Zn 2.003 1.157 35.988", "Se 2.003 1.157 38.441", "Zn 4.007 2.313 39.259", "Se 4.007 2.313 41.713", "Zn 0.000 0.000 42.531", "Se 0.000 0.000 44.984", "Zn 2.003 1.157 45.803", "Se 2.003 1.157 48.256", "Zn 4.007 2.313 49.075", "Se 4.007 2.313 51.528", "Zn 0.000 0.000 52.353", "Se 0.000 0.000 54.812", "Zn 4.007 2.313 55.633", "Se 4.007 2.313 58.086", "Zn 2.003 1.157 58.905", "Se 2.003 1.157 61.358", "Zn 0.000 0.000 62.176", "Se 0.000 0.000 64.630", "Zn 4.007 2.313 65.448", "Se 4.007 2.313 67.902", "Zn 2.003 1.157 68.720", "Se 2.003 1.157 71.173"]}, "notes_on_the_results": {"doubts": ["In HSE06 the DFT code warned of excitonic_instability. That is a numerical caution on a cell with little or no gap, and not a finding."]}, "run_times": ["r²SCAN relaxation of the perfect crystal, in the DFT code (2 atoms): 9 s on 8 vCPUs (AMD EPYC).", "r²SCAN relaxation of a fault, with single points of it and of the perfect crystal, in the DFT code, in which at least one calculation stopped for want of memory (44 atoms): 991 s on 16 vCPUs (AMD EPYC).", "HSE06 single points on r²SCAN's structures, in the DFT code (44 atoms): 66 s on one H100.", "PBEsol search for the perfect crystal's volume, in the DFT code (2 atoms): 4 s on 8 vCPUs (AMD EPYC).", "PBEsol single points on r²SCAN's structures, in the DFT code (44 atoms): 701 s on 16 vCPUs (AMD EPYC 9755).", "LDA search for the perfect crystal's volume, in the DFT code (2 atoms): 4 s on 8 vCPUs (AMD EPYC).", "LDA single points on r²SCAN's structures, in the DFT code (44 atoms): 469 s on 16 vCPUs (Intel Xeon)."]}